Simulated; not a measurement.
{"property": "XPS core-level shifts at a defect", "host": "bixbyite Sc₂O₃", "formula": "Sc2O3", "space_group": "Ia-3", "defect": "a vacancy of O", "symbol": "v_O(0)", "charge": 0, "series": ["Core-level shifts of the host's atoms around native defects in bixbyite Sc₂O₃"], "method": "Every value is calculated by DFT, and not measured, in the plane-wave PAW program VASP 6.6.1. The cell has 160 sites, on a lattice from r²SCAN in our DFT code, with one mean-value k-point, a cutoff of 410 eV and the PAW files O and Sc_sv. The start is the lowest state of this charge in an earlier search of many sites, shapes and spins, in r²SCAN and HSE06. Its relaxation is in the meta-GGA r²SCAN, as a closed shell. That state's bonds, charges and core levels are used to choose at most three atoms, within 5.5 Å of the defect. On that structure, r²SCAN, the screened hybrid HSE06 and the GGA PBEsol give each one's binding energy as the difference of two total energies (ΔSCF), without and with a whole core hole. Its electron leaves the cell, the valence electrons relax, and the atoms and the other core electrons are held. The hole has no spin, and there is no spin–orbit coupling. Such an energy holds a constant of the PAW file, so only its shift is given, from a reference in the same supercell. Our own code aligns each cell with the perfect one by its far atoms' core levels, and takes out the potential of a charged defect's images, as Kumagai and Oba's point charges (Phys. Rev. B 89, 195205) in the crystal's calculated static permittivity. Bader charges are from critic2, with the smooth valence density summed in the whole density's basins, so they can differ from all-electron ones. The warm-ups start from neutral atoms' density, which in a charged cell draws a harmless warning from VASP's mixer (BRMIX).", "definitions": "A positive shift is to a higher binding energy. It's that between two peaks of one sample, with one Fermi level, in the limit of few defects. A defect that moves the Fermi level also moves all the peaks together, which isn't counted. A charged defect's own potential is counted, with no screening by free carriers or by a nearby defect of the other sign. The initial-state part is from the Kohn–Sham core level in the ground state, and the screening part is the rest, which is negative where the electrons screen the hole better than at the reference. The final state is the one that an SCF with a closed shell reached, and there are no satellites, widths or intensities. Few atoms lie beside a dilute defect, so a shift doesn't show that its peak could be seen. A small v is a vacancy.", "lab_check": "This method missed its lab check, whose mark was a mean miss of 25%. On 36 shifts of a host's atom with one or two known bonds changed, r²SCAN's mean miss was 0.63 eV, or 56% of the measured shifts' mean size (59% in HSE06 and 52% in PBEsol). Of the 34 that were measured at 0.3 eV or more, it gave 33 the right sign and 1 almost no shift, but it gave the smaller shift of Si–H in silicon the wrong sign. All are lines of O, C, Si, Ge or As, so no metal's line was checked, and none was measured at a lone defect in a bulk crystal. They are of the same bond at a surface, at an interface or in a film, where its strain, screening and charge differ. Our shift was too large in 13 of the 14 where our defect was charged (mostly O–H), and too small in 15 of the 22 where it was neutral. On 6 shifts between two forms of a guest, mostly in heavily doped or implanted samples, r²SCAN's mean miss was 2.55 eV (89%), with every sign right. Most of that miss is from two shifts in SiO₂ between forms of opposite charge, which it made about 2.5 times too large.", "known_error": "In our tests in r²SCAN, a cell about twice as large moved 35 shifts at 16 charged defects by a mean 0.02 eV (1.5% of their mean size) and at most 0.08, and 12 shifts at 6 neutral ones by a mean 0.04 eV (6%) and at most 0.15, at a deep defect in silicon. A cutoff of 600 eV with harder PAW files for the light elements moved 20 shifts by a mean 0.01 eV (0.7%). Like atoms' core levels in the perfect cells differ by up to 0.04 eV, and mostly by under 0.01, so a shift of under 0.1 eV means little. Searching 61 defects again, with three times the random moves, found a lower state at 7 of their 183 stable charges (4%).", "notes": ["In r²SCAN 0.43 electrons lie in Bader basins with no nucleus, in the vacancy or in bonds, and no atom's charge counts them."], "lines": [{"line": "Sc 2p", "atom": "Sc3", "which": "the Sc whose bonds the defect changes most, or one of several such, which is on or near a site of its own, 2.2 Å from the nearest part of the defect", "neighbours_in_r²SCAN": "5 O at 2.07 to 2.15 Å", "Bader_charge_in_r²SCAN_e": 1.82, "against": "the line of Sc on the same kind of site in the perfect crystal", "shift_eV": {"r²SCAN": -1.31, "HSE06": -1.55, "PBEsol": -1.15}, "shift_from_the_mean_line_of_all_its_sites_eV": {"r²SCAN": -1.34, "HSE06": -1.58, "PBEsol": -1.17}, "agreement_between_methods": "The three methods agree on the sign. They span 0.40 eV, or 30% of their mean size.", "parts_in_r²SCAN_eV": {"initial_state": -0.35, "screening": -0.96}, "alignment_and_images_included_in_r²SCAN_eV": -0.03, "reference_sites_in_r²SCAN": [{"share": 0.25, "neighbours": "6 O at 2.12 Å", "Bader_charge_e": 2.08, "shift_from_the_mean_eV": 0.07}, {"is_this_atom's": true, "share": 0.75, "neighbours": "6 O at 2.08 to 2.16 Å", "Bader_charge_e": 2.07, "shift_from_the_mean_eV": -0.02}]}, {"line": "O 1s", "atom": "O5", "which": "of the O at and around the defect, the one with the largest initial-state shift, which is on or near a site of its own, 2.7 Å from the nearest part of the defect", "neighbours_in_r²SCAN": "4 Sc at 2.10 to 2.14 Å", "Bader_charge_in_r²SCAN_e": -1.4, "against": "the line of O in the perfect crystal", "shift_eV": {"r²SCAN": -0.01, "HSE06": -0.03, "PBEsol": 0.01}, "agreement_between_methods": "The three methods agree that it's within 0.1 eV of zero. They span 0.04 eV.", "parts_in_r²SCAN_eV": {"initial_state": 0.08, "screening": -0.09}, "alignment_and_images_included_in_r²SCAN_eV": -0.03, "reference_sites_in_r²SCAN": [{"neighbours": "4 Sc at 2.08 to 2.16 Å", "Bader_charge_e": -1.38}]}], "structure_in_r²SCAN": {"shape": "A 4-fold site of O is empty.", "largest_force_eV_per_Å": 0.03, "triplet_above_the_closed_shell_at_this_structure_and_k_point_eV": 0.94, "nearest_and_most_shifted_atoms": {"columns": "atom, x, y and z (Å from the defect's middle), Bader charge (e), and initial-state shift (eV; O 1s and Sc 2p) from its own site in the perfect crystal, or for one of the defect's own atoms from its reference", "rows": ["Sc1 1.073 -1.515 0.938 +1.85 -0.09", "Sc2 -1.411 1.306 0.956 +1.90 -0.18", "Sc3 0.747 1.313 -1.555 +1.82 -0.35", "Sc4 -1.408 -1.169 -1.187 +1.91 -0.30", "O5 -0.098 -2.636 -0.453 -1.40 +0.08", "O6 -0.449 2.635 -0.353 -1.40 +0.07", "O7 -0.445 -0.093 -2.670 -1.40 +0.03", "O8 -2.652 0.356 -0.448 -1.40 +0.06", "O9 2.125 -0.004 1.874 -1.40 +0.05", "O10 -0.451 -2.234 2.230 -1.39 -0.01", "O11 2.244 2.239 -0.463 -1.39 +0.00", "O12 -2.336 -0.103 2.236 -1.39 +0.00", "O13 -0.111 2.235 2.341 -1.39 +0.01", "O14 2.595 -2.240 -0.347 -1.38 -0.02", "O15 2.249 0.352 -2.599 -1.39 -0.01", "O16 -2.793 -2.341 -0.004 -1.38 -0.01", "O17 -2.796 2.584 1.887 -1.38 +0.06"]}, "primitive_cell_Å": ["4.9169 4.9169 4.9169", "4.9169 -4.9169 -4.9169", "-4.9169 4.9169 -4.9169"], "supercell_matrix": [[1, 2, 1], [-2, -1, -1], [-1, 0, 1]], "nearest_image_Å": 13.9}, "run_times": ["r²SCAN relaxation in VASP, with core levels and a triplet's single point (159 atoms): 1,387 s on 16 vCPUs (AMD EPYC).", "r²SCAN relaxation of the perfect cell in VASP, with core levels (160 atoms): 527 s on 16 vCPUs (AMD EPYC).", "r²SCAN single point in VASP, and its Bader charges in critic2, 2 runs (159 to 160 atoms): 238 to 298 s each on 16 vCPUs (AMD EPYC).", "r²SCAN single points without a core hole and with each, in VASP, from a semilocal warm-up, 3 runs (159 to 160 atoms): 602 to 1,550 s each on 16 vCPUs (AMD EPYC).", "HSE06 single point without a core hole, in VASP, from a semilocal warm-up, 2 runs (159 to 160 atoms): 1,827 to 1,832 s each on 16 vCPUs (Intel Xeon).", "HSE06 single point with a core hole, in VASP, from a semilocal warm-up, 5 runs (159 to 160 atoms): 1,583 to 4,899 s each on 16 vCPUs (AMD EPYC, Intel Xeon).", "PBEsol single points without a core hole and with each, in VASP, from a semilocal warm-up, 3 runs (159 to 160 atoms): 610 to 1,525 s each on 16 vCPUs (AMD EPYC).", "PBEsol single point without a core hole, in VASP, from a semilocal warm-up (160 atoms): 157 s on 16 vCPUs (AMD EPYC)."]}